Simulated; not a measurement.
{"formula": "NaYbCu2F8", "space_group": "I422", "property": "band gap", "method": {"name": "HSE06, without phonons or spin–orbit coupling", "program": "dft", "known_error": "In our tests on 44 magnetic insulators of 3d metals, HSE06 missed the measured gap, mostly an edge of absorption, by 0.7 eV on average, and was usually too wide."}, "notes": ["The least direct gap is taken within one spin.", "Excitations within a partly filled d shell can absorb light far below this gap.", "Spin–orbit coupling, which is left out, splits a partly filled f shell, and may change this gap markedly.", "Coordinates of k are in the reciprocal axes of the conventional cell.", "The remaining notes are on the crystal's structure and ground state.", "r²SCAN binds trivalent Yb too weakly, by about 0.6 eV for each Yb atom beyond its usual error, and divalent YbCl₂ by 0.4, in our tests against measurement. It also puts Yb's filled 4f levels too high, which narrows the gap of a compound of divalent Yb or closes it.", "r²SCAN can choose the wrong magnetic order, or give one to a crystal that really has none."], "values": {"band_gap_eV": 5.23, "gap_type": "between opposite spins", "valence_top_at": "zone-boundary point k = (0.5, 0.5, 0)", "conduction_bottom_at": "zone-boundary point k = (0.5, 0.5, 0)", "least_direct_gap_eV": 5.5, "least_direct_gap_at": "zone-boundary point k = (0.5, 0.5, 0)", "band_gap_with_spin_orbit_eV": null}, "structure": {"cell": {"a": 5.322, "c": 10.172}, "sites": [["Na", "2a", 0, 0, 0], ["Yb", "2b", 0, 0, 0.5], ["Cu", "4d", 0, 0.5, 0.25], ["F", "16k", 0.1703, 0.3077, 0.6211]], "relaxed_in": "r²SCAN", "starting_structure": "a calculated one from the Alexandria database"}, "ground_state": {"method": "r²SCAN", "program": "dft", "energy_above_hull_meV_per_atom": 0, "band_gap_eV": 0.93, "band_gap_with_spin_orbit_eV": 0.86, "magnetic_order": "ferrimagnetic"}, "notes_on_the_results": {"notes": ["The valence top is in the majority spin, and the conduction bottom in the other.", "HSE06 with spin–orbit coupling isn't set up here for magnets. The change that the coupling makes in r²SCAN would leave a gap of 5.16 eV, but what it does to this partly filled shell there needn't hold in HSE06."]}, "run_times": {"this_property": ["HSE06 single point with band energies (12 atoms, 75 k-points, bands at 6 k-points, spin-polarised): 80 s on 16 vCPUs (AMD EPYC)."]}}